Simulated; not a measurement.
{"material": "amorphous BaTiO₃ on GaN", "family": "amorphous insulators on GaN and silicon carbide", "design": {"channel": "GaN", "host": "Ti", "guest": "Ba", "share": 0.5, "nitrogen": 0}, "what": "one periodic stack of amorphous BaTiO₃ and GaN(0001), with two interfaces", "formula": "Ba20Ga120Ti20H18N120O69", "method": "Quenched from the melt with the learned potential PET-MAD, and partly relaxed in r²SCAN with the channel's inner planes held. The barriers use this stack's line-up, HSE06 edges for the channel, and dielectric-dependent PBE0 edges for the vibrating glass. The channel is two mirrored halves, whose backs are capped with hydrogen and face each other across a gap.", "check_against_measurements": {"summary": "Barriers for holes were compared with 18 photoemission values from three groups, mostly of simple oxides on GaN. A change of insulator within one group's values was 0.63 eV off, against 1.03 eV for predicting no change, but among the metal oxides alone it was hardly better than predicting no change. Barriers for electrons failed the same check (1.6 eV off, no better than no change), and oxynitrides, the interface's own dipole and the other properties are unchecked.", "properties": {"barrier for holes": {"bar": "missed, with an error in a change of 0.63 eV, where 0.5 was allowed and predicting no change gives 1.03", "least_change_taken_as_resolved": "0.65 eV"}}, "failed": {"barrier for electrons": "an error in a change of 1.63 eV, against a bar of 0.50 and 1.60 for predicting no change"}}, "known_limit": "Against 12 measured cases on GaN and SiC, ten of this method's conduction edges were within about 0.8 eV, as often high as low. MgO's was about 3 eV too low, and that of an oxide of Al and Ti 1.5 eV too high. So a change in the barrier for electrons between insulators was no better than predicting none.", "caveats": ["By our own rule, a cell is partly crystallised if its cations' strongest Bragg peak is over half a perfect crystal's. Glassy ones have 0.15 to 0.4 of it, and some lie between.", "The hybrid's gaps of these glasses can miss those of real films by about 2 eV either way. Silica's is 9.9 eV against a measured 8.9 (Afanas'ev and Stesmans, 2000), and MgO's barriers on GaN are 2.3 eV for holes and 0.1 for electrons, against a measured 1.2 and 2.8 (Supardan and colleagues, 2019)."], "against_photoemission": "This very pair wasn't compared. In the check's TiO₂ on GaN, the insulator's conduction edge over the channel's valence edge is 0.53 eV above one group's measured value, and the barrier for holes is 0.34 eV above one group's measured value. This design may miss by another amount.", "quench_ps": 14.1, "partly_crystallised": false, "strongest_bragg_peak_of_the_cations": 0.226, "barriers_ev": {"electrons": 1.659, "holes": 1.077}, "r2scan_gap_at_one_k_point_ev": 2.167, "largest_force_left_ev_angstrom": 0.092, "structure_from_learned_potential": {"lattice_angstrom": [[9.567, 5.524, 0.0], [-9.567, 5.524, 0.0], [0.0, 0.0, 49.345]], "sites_fractional": [["Ga", 0.0012, 0.4987, 0.5704], ["Ga", 0.1632, 0.8305, 0.5691], ["Ga", 0.9996, 0.9947, 0.5693], ["Ga", 0.1672, 0.3318, 0.5719], ["Ga", 0.3342, 0.6678, 0.5666], ["Ga", 0.3288, 0.1639, 0.5681], ["Ga", 0.4964, 0.4996, 0.568], ["Ga", 0.6691, 0.8376, 0.5692], ["Ga", 0.4968, 0.0032, 0.5669], ["Ga", 0.663, 0.3323, 0.5585], ["Ga", 0.8307, 0.6647, 0.5691], ["Ga", 0.8326, 0.171, 0.572], ["N", 0.1653, 0.6661, 0.5556], ["N", 0.3283, 0.998, 0.5553], ["N", 0.1627, 0.1642, 0.5561], ["N", 0.3304, 0.4983, 0.5555], ["N", 0.5029, 0.8377, 0.555], ["N", 0.4955, 0.3321, 0.5542], ["N", 0.6655, 0.6677, 0.5565], ["N", 0.8354, 0.0039, 0.557], ["N", 0.6659, 0.1662, 0.5547], ["N", 0.8324, 0.5, 0.5555], ["N", 0.996, 0.8281, 0.5551], ["N", 0.0014, 0.3325, 0.5569], ["Ga", 0.1663, 0.6668, 0.5162], ["Ga", 0.332, 0.9994, 0.5159], ["Ga", 0.1652, 0.1667, 0.5166], ["Ga", 0.3316, 0.4988, 0.5161], ["Ga", 0.5007, 0.8335, 0.5157], ["Ga", 0.4967, 0.3331, 0.5145], ["Ga", 0.6669, 0.6673, 0.5164], ["Ga", 0.8341, 0.001, 0.517], ["Ga", 0.6675, 0.1639, 0.5148], ["Ga", 0.8367, 0.5032, 0.5152], ["Ga", 1.0, 0.8334, 0.516], ["Ga", 0.0007, 0.3329, 0.5173], ["N", 0.0, 0.5, 0.503], ["N", 0.1667, 0.8333, 0.503], ["N", 0.0, 0.0, 0.503], ["N", 0.1667, 0.3333, 0.503], ["N", 0.3333, 0.6667, 0.503], ["N", 0.3333, 0.1667, 0.503], ["N", 0.5, 0.5, 0.503], ["N", 0.6667, 0.8333, 0.503], ["N", 0.5, 0.0, 0.503], ["N", 0.6667, 0.3333, 0.503], ["N", 0.8333, 0.6667, 0.503], ["N", 0.8333, 0.1667, 0.503], ["Ga", 0.0, 0.5, 0.4633], ["Ga", 0.1667, 0.8333, 0.4633], ["Ga", 0.0, 0.0, 0.4633], ["Ga", 0.1667, 0.3333, 0.4633], ["Ga", 0.3333, 0.6667, 0.4633], ["Ga", 0.3333, 0.1667, 0.4633], ["Ga", 0.5, 0.5, 0.4633], ["Ga", 0.6667, 0.8333, 0.4633], ["Ga", 0.5, 0.0, 0.4633], ["Ga", 0.6667, 0.3333, 0.4633], ["Ga", 0.8333, 0.6667, 0.4633], ["Ga", 0.8333, 0.1667, 0.4633], ["N", 0.1667, 0.6667, 0.4504], ["N", 0.3333, 1.0, 0.4504], ["N", 0.1667, 0.1667, 0.4504], ["N", 0.3333, 0.5, 0.4504], ["N", 0.5, 0.8333, 0.4504], ["N", 0.5, 0.3333, 0.4504], ["N", 0.6667, 0.6667, 0.4504], ["N", 0.8333, 1.0, 0.4504], ["N", 0.6667, 0.1667, 0.4504], ["N", 0.8333, 0.5, 0.4504], ["N", 0.0, 0.8333, 0.4504], ["N", 1.0, 0.3333, 0.4504], ["Ga", 0.1667, 0.6667, 0.4107], ["Ga", 0.3333, 1.0, 0.4107], ["Ga", 0.1667, 0.1667, 0.4107], ["Ga", 0.3333, 0.5, 0.4107], ["Ga", 0.5, 0.8333, 0.4107], ["Ga", 0.5, 0.3333, 0.4107], ["Ga", 0.6667, 0.6667, 0.4107], ["Ga", 0.8333, 1.0, 0.4107], ["Ga", 0.6667, 0.1667, 0.4107], ["Ga", 0.8333, 0.5, 0.4107], ["Ga", 0.0, 0.8333, 0.4107], ["Ga", 1.0, 0.3333, 0.4107], ["N", 0.0, 0.5, 0.3977], ["N", 0.1667, 0.8333, 0.3977], ["N", 0.0, 0.0, 0.3977], ["N", 0.1667, 0.3333, 0.3977], ["N", 0.3333, 0.6667, 0.3977], ["N", 0.3333, 0.1667, 0.3977], ["N", 0.5, 0.5, 0.3977], ["N", 0.6667, 0.8333, 0.3977], ["N", 0.5, 0.0, 0.3977], ["N", 0.6667, 0.3333, 0.3977], ["N", 0.8333, 0.6667, 0.3977], ["N", 0.8333, 0.1667, 0.3977], ["Ga", 0.0, 0.5, 0.3581], ["Ga", 0.1667, 0.8333, 0.3581], ["Ga", 0.0, 0.0, 0.3581], ["Ga", 0.1667, 0.3333, 0.3581], ["Ga", 0.3333, 0.6667, 0.3581], ["Ga", 0.3333, 0.1667, 0.3581], ["Ga", 0.5, 0.5, 0.3581], ["Ga", 0.6667, 0.8333, 0.3581], ["Ga", 0.5, 0.0, 0.3581], ["Ga", 0.6667, 0.3333, 0.3581], ["Ga", 0.8333, 0.6667, 0.3581], ["Ga", 0.8333, 0.1667, 0.3581], ["N", 0.1667, 0.6667, 0.3451], ["N", 0.3333, 1.0, 0.3451], ["N", 0.1667, 0.1667, 0.3451], ["N", 0.3333, 0.5, 0.3451], ["N", 0.5, 0.8333, 0.3451], ["N", 0.5, 0.3333, 0.3451], ["N", 0.6667, 0.6667, 0.3451], ["N", 0.8333, 1.0, 0.3451], ["N", 0.6667, 0.1667, 0.3451], ["N", 0.8333, 0.5, 0.3451], ["N", 0.0, 0.8333, 0.3451], ["N", 1.0, 0.3333, 0.3451], ["H", 0.3333, 1.0, 0.3244], ["H", 0.1667, 0.1667, 0.3244], ["H", 0.3333, 0.5, 0.3244], ["H", 0.5, 0.8333, 0.3244], ["H", 0.6667, 0.6667, 0.3244], ["H", 0.6667, 0.1667, 0.3244], ["H", 0.8333, 0.5, 0.3244], ["H", 0.0, 0.8333, 0.3244], ["H", 1.0, 0.3333, 0.3244], ["Ga", 0.9971, 0.4993, 0.9993], ["Ga", 0.1595, 0.832, 0.9992], ["Ga", 0.9979, 0.9974, 0.0011], ["Ga", 0.1638, 0.3319, 0.9997], ["Ga", 0.3319, 0.6662, 0.9992], ["Ga", 0.3347, 0.1671, 0.9978], ["Ga", 0.4978, 0.4971, 0.9996], ["Ga", 0.6646, 0.8313, 0.0002], ["Ga", 0.5076, 0.004, 0.001], ["Ga", 0.6681, 0.3322, 0.0028], ["Ga", 0.8297, 0.6635, 0.0021], ["Ga", 0.8359, 0.1651, 0.0018], ["N", 0.1651, 0.6674, 0.0118], ["N", 0.333, 0.9981, 0.0113], ["N", 0.1673, 0.1652, 0.0119], ["N", 0.332, 0.4995, 0.013], ["N", 0.4985, 0.832, 0.0127], ["N", 0.4992, 0.3318, 0.013], ["N", 0.6626, 0.6642, 0.013], ["N", 0.8314, 0.9968, 0.014], ["N", 0.671, 0.1683, 0.0147], ["N", 0.8324, 0.4995, 0.0142], ["N", 0.9967, 0.8311, 0.0141], ["N", 1.0, 0.3348, 0.0131], ["Ga", 0.1667, 0.6669, 0.0519], ["Ga", 0.3331, 1.0, 0.0517], ["Ga", 0.1674, 0.1669, 0.052], ["Ga", 0.3333, 0.5002, 0.0523], ["Ga", 0.4996, 0.8327, 0.0524], ["Ga", 0.4993, 0.3332, 0.0525], ["Ga", 0.6656, 0.6661, 0.0526], ["Ga", 0.833, 0.9993, 0.0531], ["Ga", 0.6674, 0.1668, 0.0536], ["Ga", 0.8338, 0.5, 0.0532], ["Ga", 0.0, 0.8332, 0.0531], ["Ga", 0.0005, 0.3341, 0.0526], ["N", 0.0, 0.5, 0.0656], ["N", 0.1667, 0.8333, 0.0656], ["N", 0.0, 0.0, 0.0656], ["N", 0.1667, 0.3333, 0.0656], ["N", 0.3333, 0.6667, 0.0656], ["N", 0.3333, 0.1667, 0.0656], ["N", 0.5, 0.5, 0.0656], ["N", 0.6667, 0.8333, 0.0656], ["N", 0.5, 0.0, 0.0656], ["N", 0.6667, 0.3333, 0.0656], ["N", 0.8333, 0.6667, 0.0656], ["N", 0.8333, 0.1667, 0.0656], ["Ga", 0.0, 0.5, 0.1053], ["Ga", 0.1667, 0.8333, 0.1053], ["Ga", 0.0, 0.0, 0.1053], ["Ga", 0.1667, 0.3333, 0.1053], ["Ga", 0.3333, 0.6667, 0.1053], ["Ga", 0.3333, 0.1667, 0.1053], ["Ga", 0.5, 0.5, 0.1053], ["Ga", 0.6667, 0.8333, 0.1053], ["Ga", 0.5, 0.0, 0.1053], ["Ga", 0.6667, 0.3333, 0.1053], ["Ga", 0.8333, 0.6667, 0.1053], ["Ga", 0.8333, 0.1667, 0.1053], ["N", 0.1667, 0.6667, 0.1182], ["N", 0.3333, 1.0, 0.1182], ["N", 0.1667, 0.1667, 0.1182], ["N", 0.3333, 0.5, 0.1182], ["N", 0.5, 0.8333, 0.1182], ["N", 0.5, 0.3333, 0.1182], ["N", 0.6667, 0.6667, 0.1182], ["N", 0.8333, 1.0, 0.1182], ["N", 0.6667, 0.1667, 0.1182], ["N", 0.8333, 0.5, 0.1182], ["N", 0.0, 0.8333, 0.1182], ["N", 1.0, 0.3333, 0.1182], ["Ga", 0.1667, 0.6667, 0.1579], ["Ga", 0.3333, 1.0, 0.1579], ["Ga", 0.1667, 0.1667, 0.1579], ["Ga", 0.3333, 0.5, 0.1579], ["Ga", 0.5, 0.8333, 0.1579], ["Ga", 0.5, 0.3333, 0.1579], ["Ga", 0.6667, 0.6667, 0.1579], ["Ga", 0.8333, 1.0, 0.1579], ["Ga", 0.6667, 0.1667, 0.1579], ["Ga", 0.8333, 0.5, 0.1579], ["Ga", 0.0, 0.8333, 0.1579], ["Ga", 1.0, 0.3333, 0.1579], ["N", 0.0, 0.5, 0.1709], ["N", 0.1667, 0.8333, 0.1709], ["N", 0.0, 0.0, 0.1709], ["N", 0.1667, 0.3333, 0.1709], ["N", 0.3333, 0.6667, 0.1709], ["N", 0.3333, 0.1667, 0.1709], ["N", 0.5, 0.5, 0.1709], ["N", 0.6667, 0.8333, 0.1709], ["N", 0.5, 0.0, 0.1709], ["N", 0.6667, 0.3333, 0.1709], ["N", 0.8333, 0.6667, 0.1709], ["N", 0.8333, 0.1667, 0.1709], ["Ga", 0.0, 0.5, 0.2105], ["Ga", 0.1667, 0.8333, 0.2105], ["Ga", 0.0, 0.0, 0.2105], ["Ga", 0.1667, 0.3333, 0.2105], ["Ga", 0.3333, 0.6667, 0.2105], ["Ga", 0.3333, 0.1667, 0.2105], ["Ga", 0.5, 0.5, 0.2105], ["Ga", 0.6667, 0.8333, 0.2105], ["Ga", 0.5, 0.0, 0.2105], ["Ga", 0.6667, 0.3333, 0.2105], ["Ga", 0.8333, 0.6667, 0.2105], ["Ga", 0.8333, 0.1667, 0.2105], ["N", 0.1667, 0.6667, 0.2235], ["N", 0.3333, 1.0, 0.2235], ["N", 0.1667, 0.1667, 0.2235], ["N", 0.3333, 0.5, 0.2235], ["N", 0.5, 0.8333, 0.2235], ["N", 0.5, 0.3333, 0.2235], ["N", 0.6667, 0.6667, 0.2235], ["N", 0.8333, 1.0, 0.2235], ["N", 0.6667, 0.1667, 0.2235], ["N", 0.8333, 0.5, 0.2235], ["N", 0.0, 0.8333, 0.2235], ["N", 1.0, 0.3333, 0.2235], ["H", 0.3333, 1.0, 0.2442], ["H", 0.1667, 0.1667, 0.2442], ["H", 0.3333, 0.5, 0.2442], ["H", 0.5, 0.8333, 0.2442], ["H", 0.6667, 0.6667, 0.2442], ["H", 0.6667, 0.1667, 0.2442], ["H", 0.8333, 0.5, 0.2442], ["H", 0.0, 0.8333, 0.2442], ["H", 1.0, 0.3333, 0.2442], ["Ba", 0.3836, 0.8236, 0.7016], ["Ti", 0.9812, 0.6474, 0.6862], ["O", 0.3268, 0.49, 0.9131], ["Ti", 0.8163, 0.4384, 0.8299], ["O", 0.4503, 0.7033, 0.7402], ["Ba", 0.7542, 0.3673, 0.6276], ["O", 0.5605, 0.033, 0.9651], ["O", 0.1246, 0.8396, 0.962], ["O", 0.8248, 0.6542, 0.9642], ["Ba", 0.946, 0.1085, 0.6378], ["O", 0.5645, 0.5922, 0.851], ["O", 0.9631, 0.5009, 0.9631], ["Ti", 0.3738, 0.8221, 0.8635], ["O", 0.6465, 0.4525, 0.9233], ["O", 0.3574, 0.4687, 0.6562], ["O", 0.6573, 0.8465, 0.6071], ["O", 0.7714, 0.2701, 0.8081], ["O", 0.7681, 0.8211, 0.7456], ["O", 0.5831, 0.525, 0.7393], ["O", 0.3065, 0.9647, 0.7792], ["O", 0.8619, 0.8612, 0.9203], ["Ti", 0.3616, 0.3267, 0.6258], ["O", 0.9856, 0.4999, 0.6063], ["O", 0.8259, 0.3349, 0.921], ["Ba", 0.3088, 0.3921, 0.7639], ["O", 0.8429, 0.1461, 0.9644], ["Ti", 0.8483, 0.8512, 0.6926], ["O", 0.6686, 0.3396, 0.8503], ["O", 0.3351, 0.6581, 0.9615], ["O", 0.5987, 0.6976, 0.8021], ["Ba", 0.5481, 0.3316, 0.7005], ["Ti", 0.8321, 0.4867, 0.9391], ["Ba", 0.4943, 0.1381, 0.8159], ["O", 0.8315, 0.6576, 0.6076], ["Ba", 0.3464, 0.8971, 0.9351], ["O", 0.1685, 0.3498, 0.9627], ["Ti", 0.1345, 0.5296, 0.8267], ["O", 0.0724, 0.3336, 0.6713], ["O", 0.2556, 0.7198, 0.8345], ["Ba", 0.8561, 0.6427, 0.7609], ["O", 0.2763, 0.31, 0.7114], ["Ba", 0.3295, 0.0223, 0.6445], ["O", 0.948, 0.7695, 0.7085], ["Ba", 0.6046, 0.6511, 0.9046], ["O", 0.9477, 0.6551, 0.9199], ["O", 0.5908, 0.93, 0.8181], ["Ba", 0.9918, 0.8033, 0.8455], ["O", 0.9697, 0.9695, 0.9641], ["Ba", 0.6146, 0.6473, 0.6427], ["O", 0.0627, 0.7467, 0.6552], ["Ba", 0.9469, 0.3267, 0.7131], ["O", 0.6777, 0.3238, 0.9645], ["Ti", 0.9574, 0.7927, 0.944], ["O", 0.3895, 0.0563, 0.6987], ["O", 0.9298, 0.0302, 0.6979], ["O", 0.11, 0.6214, 0.7023], ["O", 0.8094, 0.1833, 0.6077], ["Ba", 0.6871, 0.1394, 0.8751], ["Ti", 0.5283, 0.2901, 0.9411], ["Ti", 0.6039, 0.6926, 0.7314], ["Ti", 0.8904, 0.3508, 0.7789], ["O", 1.0, 0.8519, 0.794], ["O", 0.36, 0.6943, 0.6035], ["Ba", 0.0873, 0.4976, 0.8993], ["Ti", 0.7072, 0.1593, 0.9429], ["O", 0.4297, 0.0026, 0.862], ["Ti", 0.2301, 0.3254, 0.6764], ["O", 0.1927, 0.3289, 0.6087], ["O", 0.2459, 0.5095, 0.8032], ["O", 0.4614, 0.839, 0.6523], ["Ti", 0.5016, 0.8566, 0.6173], ["O", 0.2138, 0.0699, 0.8264], ["O", 0.8318, 0.4743, 0.6801], ["O", 0.5389, 0.8162, 0.8693], ["O", 0.7266, 0.0387, 0.9201], ["O", 0.2134, 0.1826, 0.6558], ["O", 0.6512, 0.7412, 0.6945], ["O", 0.4584, 0.3805, 0.8075], ["Ti", 0.8203, 0.9678, 0.9445], ["O", 0.1555, 0.1207, 0.769], ["Ti", 0.9829, 0.8008, 0.624], ["O", 0.3425, 0.18, 0.6048], ["Ba", 0.3867, 0.7734, 0.7858], ["O", 0.9922, 0.9546, 0.6063], ["O", 0.5017, 0.3282, 0.6486], ["Ti", 0.6283, 0.81, 0.8363], ["O", 0.6774, 0.8371, 0.9624], ["O", 0.1214, 0.4076, 0.8525], ["O", 0.546, 0.162, 0.9213], ["O", 0.8773, 0.833, 0.6563], ["Ba", 0.1741, 0.0411, 0.7198], ["Ba", 0.174, 0.5571, 0.6386], ["O", 0.4893, 0.0042, 0.6046], ["Ti", 0.1746, 0.0029, 0.7917], ["O", 0.9979, 0.5124, 0.7989], ["Ba", 0.8639, 0.9967, 0.785], ["O", 0.8162, 0.3909, 0.7506], ["O", 0.9657, 0.5344, 0.8516], ["O", 0.8104, 0.8942, 0.8401], ["O", 0.7764, 0.5696, 0.8143], ["O", 0.478, 0.4819, 0.9621], ["O", 0.1424, 0.8281, 0.6062], ["Ba", 0.2885, 0.3201, 0.8478], ["O", 0.2665, 0.7531, 0.8923], ["Ti", 0.5978, 0.5486, 0.8179], ["Ti", 0.3254, 0.4925, 0.949], ["O", 0.4918, 0.474, 0.6045], ["O", 0.3685, 0.1804, 0.9609], ["O", 0.97, 0.2597, 0.7646]]}, "structure_after_r2scan": {"lattice_angstrom": [[9.567, 5.524, 0.0], [-9.567, 5.524, 0.0], [0.0, 0.0, 49.345]], "sites_fractional": [["Ga", 0.0036, 0.499, 0.5705], ["Ga", 0.165, 0.8315, 0.569], ["Ga", 0.0012, 0.9952, 0.5695], ["Ga", 0.1697, 0.3324, 0.572], ["Ga", 0.3353, 0.6681, 0.5665], ["Ga", 0.3307, 0.1646, 0.5682], ["Ga", 0.4984, 0.5005, 0.5679], ["Ga", 0.6706, 0.8375, 0.5691], ["Ga", 0.4985, 0.0034, 0.5671], ["Ga", 0.6641, 0.3327, 0.5591], ["Ga", 0.833, 0.6657, 0.5692], ["Ga", 0.8353, 0.1712, 0.5722], ["N", 0.1668, 0.6669, 0.5556], ["N", 0.3305, 0.999, 0.5553], ["N", 0.1645, 0.1643, 0.5562], ["N", 0.3323, 0.4991, 0.5554], ["N", 0.5043, 0.8379, 0.5549], ["N", 0.4969, 0.3327, 0.5542], ["N", 0.6678, 0.6682, 0.5564], ["N", 0.837, 0.0038, 0.557], ["N", 0.6679, 0.1668, 0.5549], ["N", 0.834, 0.5004, 0.5557], ["N", 0.9977, 0.829, 0.5551], ["N", 0.0035, 0.3329, 0.5568], ["Ga", 0.1664, 0.6669, 0.5163], ["Ga", 0.3322, 0.9995, 0.516], ["Ga", 0.1654, 0.1667, 0.5167], ["Ga", 0.3317, 0.4988, 0.5162], ["Ga", 0.5009, 0.8336, 0.5158], ["Ga", 0.4969, 0.3331, 0.5147], ["Ga", 0.6672, 0.6675, 0.5165], ["Ga", 0.8344, 0.0011, 0.5171], ["Ga", 0.6677, 0.164, 0.5151], ["Ga", 0.8369, 0.5033, 0.5154], ["Ga", 0.0001, 0.8335, 0.5161], ["Ga", 0.0011, 0.3329, 0.5174], ["N", 0.0, 0.5, 0.503], ["N", 0.1667, 0.8333, 0.503], ["N", 0.0, 0.0, 0.503], ["N", 0.1667, 0.3333, 0.503], ["N", 0.3333, 0.6667, 0.503], ["N", 0.3333, 0.1667, 0.503], ["N", 0.5, 0.5, 0.503], ["N", 0.6667, 0.8333, 0.503], ["N", 0.5, 0.0, 0.503], ["N", 0.6667, 0.3333, 0.503], ["N", 0.8333, 0.6667, 0.503], ["N", 0.8333, 0.1667, 0.503], ["Ga", 0.0, 0.5, 0.4633], ["Ga", 0.1667, 0.8333, 0.4633], ["Ga", 0.0, 0.0, 0.4633], ["Ga", 0.1667, 0.3333, 0.4633], ["Ga", 0.3333, 0.6667, 0.4633], ["Ga", 0.3333, 0.1667, 0.4633], ["Ga", 0.5, 0.5, 0.4633], ["Ga", 0.6667, 0.8333, 0.4633], ["Ga", 0.5, 0.0, 0.4633], ["Ga", 0.6667, 0.3333, 0.4633], ["Ga", 0.8333, 0.6667, 0.4633], ["Ga", 0.8333, 0.1667, 0.4633], ["N", 0.1667, 0.6667, 0.4504], ["N", 0.3333, 1.0, 0.4504], ["N", 0.1667, 0.1667, 0.4504], ["N", 0.3333, 0.5, 0.4504], ["N", 0.5, 0.8333, 0.4504], ["N", 0.5, 0.3333, 0.4504], ["N", 0.6667, 0.6667, 0.4504], ["N", 0.8333, 1.0, 0.4504], ["N", 0.6667, 0.1667, 0.4504], ["N", 0.8333, 0.5, 0.4504], ["N", 0.0, 0.8333, 0.4504], ["N", 1.0, 0.3333, 0.4504], ["Ga", 0.1667, 0.6667, 0.4107], ["Ga", 0.3333, 1.0, 0.4107], ["Ga", 0.1667, 0.1667, 0.4107], ["Ga", 0.3333, 0.5, 0.4107], ["Ga", 0.5, 0.8333, 0.4107], ["Ga", 0.5, 0.3333, 0.4107], ["Ga", 0.6667, 0.6667, 0.4107], ["Ga", 0.8333, 1.0, 0.4107], ["Ga", 0.6667, 0.1667, 0.4107], ["Ga", 0.8333, 0.5, 0.4107], ["Ga", 0.0, 0.8333, 0.4107], ["Ga", 1.0, 0.3333, 0.4107], ["N", 0.0, 0.5, 0.3977], ["N", 0.1667, 0.8333, 0.3977], ["N", 0.0, 0.0, 0.3977], ["N", 0.1667, 0.3333, 0.3977], ["N", 0.3333, 0.6667, 0.3977], ["N", 0.3333, 0.1667, 0.3977], ["N", 0.5, 0.5, 0.3977], ["N", 0.6667, 0.8333, 0.3977], ["N", 0.5, 0.0, 0.3977], ["N", 0.6667, 0.3333, 0.3977], ["N", 0.8333, 0.6667, 0.3977], ["N", 0.8333, 0.1667, 0.3977], ["Ga", 0.0, 0.5, 0.3581], ["Ga", 0.1667, 0.8333, 0.3581], ["Ga", 0.0, 0.0, 0.3581], ["Ga", 0.1667, 0.3333, 0.3581], ["Ga", 0.3333, 0.6667, 0.3581], ["Ga", 0.3333, 0.1667, 0.3581], ["Ga", 0.5, 0.5, 0.3581], ["Ga", 0.6667, 0.8333, 0.3581], ["Ga", 0.5, 0.0, 0.3581], ["Ga", 0.6667, 0.3333, 0.3581], ["Ga", 0.8333, 0.6667, 0.3581], ["Ga", 0.8333, 0.1667, 0.3581], ["N", 0.1667, 0.6667, 0.3451], ["N", 0.3333, 1.0, 0.3451], ["N", 0.1667, 0.1667, 0.3451], ["N", 0.3333, 0.5, 0.3451], ["N", 0.5, 0.8333, 0.3451], ["N", 0.5, 0.3333, 0.3451], ["N", 0.6667, 0.6667, 0.3451], ["N", 0.8333, 1.0, 0.3451], ["N", 0.6667, 0.1667, 0.3451], ["N", 0.8333, 0.5, 0.3451], ["N", 0.0, 0.8333, 0.3451], ["N", 1.0, 0.3333, 0.3451], ["H", 0.3333, 1.0, 0.3244], ["H", 0.1667, 0.1667, 0.3244], ["H", 0.3333, 0.5, 0.3244], ["H", 0.5, 0.8333, 0.3244], ["H", 0.6667, 0.6667, 0.3244], ["H", 0.6667, 0.1667, 0.3244], ["H", 0.8333, 0.5, 0.3244], ["H", 0.0, 0.8333, 0.3244], ["H", 1.0, 0.3333, 0.3244], ["Ga", 0.9984, 0.5012, 0.9987], ["Ga", 0.1605, 0.8339, 0.999], ["Ga", 0.9984, 0.9987, 0.0008], ["Ga", 0.1649, 0.333, 0.9993], ["Ga", 0.3334, 0.6672, 0.999], ["Ga", 0.3356, 0.1678, 0.9978], ["Ga", 0.4997, 0.4967, 0.0002], ["Ga", 0.6653, 0.8327, 0.0001], ["Ga", 0.5081, 0.005, 0.0006], ["Ga", 0.6696, 0.3338, 0.003], ["Ga", 0.8313, 0.6653, 0.002], ["Ga", 0.8368, 0.1665, 0.0017], ["N", 0.1664, 0.6689, 0.0116], ["N", 0.3339, 0.9992, 0.0113], ["N", 0.1681, 0.1664, 0.0118], ["N", 0.3336, 0.5001, 0.0129], ["N", 0.4996, 0.8335, 0.0127], ["N", 0.5005, 0.3316, 0.0134], ["N", 0.6639, 0.6655, 0.0129], ["N", 0.8321, 0.998, 0.014], ["N", 0.6719, 0.1692, 0.0146], ["N", 0.8343, 0.5013, 0.0141], ["N", 0.9977, 0.8327, 0.014], ["N", 0.0014, 0.3365, 0.0128], ["Ga", 0.1667, 0.6671, 0.0517], ["Ga", 0.3332, 1.0, 0.0517], ["Ga", 0.1674, 0.1671, 0.0519], ["Ga", 0.3333, 0.5001, 0.0522], ["Ga", 0.4997, 0.833, 0.0523], ["Ga", 0.4994, 0.3329, 0.0527], ["Ga", 0.6659, 0.6665, 0.0526], ["Ga", 0.8331, 0.9994, 0.053], ["Ga", 0.6674, 0.1667, 0.0534], ["Ga", 0.8342, 0.5004, 0.0532], ["Ga", 0.0001, 0.8335, 0.053], ["Ga", 0.0007, 0.3344, 0.0524], ["N", 0.0, 0.5, 0.0656], ["N", 0.1667, 0.8333, 0.0656], ["N", 0.0, 0.0, 0.0656], ["N", 0.1667, 0.3333, 0.0656], ["N", 0.3333, 0.6667, 0.0656], ["N", 0.3333, 0.1667, 0.0656], ["N", 0.5, 0.5, 0.0656], ["N", 0.6667, 0.8333, 0.0656], ["N", 0.5, 0.0, 0.0656], ["N", 0.6667, 0.3333, 0.0656], ["N", 0.8333, 0.6667, 0.0656], ["N", 0.8333, 0.1667, 0.0656], ["Ga", 0.0, 0.5, 0.1053], ["Ga", 0.1667, 0.8333, 0.1053], ["Ga", 0.0, 0.0, 0.1053], ["Ga", 0.1667, 0.3333, 0.1053], ["Ga", 0.3333, 0.6667, 0.1053], ["Ga", 0.3333, 0.1667, 0.1053], ["Ga", 0.5, 0.5, 0.1053], ["Ga", 0.6667, 0.8333, 0.1053], ["Ga", 0.5, 0.0, 0.1053], ["Ga", 0.6667, 0.3333, 0.1053], ["Ga", 0.8333, 0.6667, 0.1053], ["Ga", 0.8333, 0.1667, 0.1053], ["N", 0.1667, 0.6667, 0.1182], ["N", 0.3333, 1.0, 0.1182], ["N", 0.1667, 0.1667, 0.1182], ["N", 0.3333, 0.5, 0.1182], ["N", 0.5, 0.8333, 0.1182], ["N", 0.5, 0.3333, 0.1182], ["N", 0.6667, 0.6667, 0.1182], ["N", 0.8333, 1.0, 0.1182], ["N", 0.6667, 0.1667, 0.1182], ["N", 0.8333, 0.5, 0.1182], ["N", 0.0, 0.8333, 0.1182], ["N", 1.0, 0.3333, 0.1182], ["Ga", 0.1667, 0.6667, 0.1579], ["Ga", 0.3333, 1.0, 0.1579], ["Ga", 0.1667, 0.1667, 0.1579], ["Ga", 0.3333, 0.5, 0.1579], ["Ga", 0.5, 0.8333, 0.1579], ["Ga", 0.5, 0.3333, 0.1579], ["Ga", 0.6667, 0.6667, 0.1579], ["Ga", 0.8333, 1.0, 0.1579], ["Ga", 0.6667, 0.1667, 0.1579], ["Ga", 0.8333, 0.5, 0.1579], ["Ga", 0.0, 0.8333, 0.1579], ["Ga", 1.0, 0.3333, 0.1579], ["N", 0.0, 0.5, 0.1709], ["N", 0.1667, 0.8333, 0.1709], ["N", 0.0, 0.0, 0.1709], ["N", 0.1667, 0.3333, 0.1709], ["N", 0.3333, 0.6667, 0.1709], ["N", 0.3333, 0.1667, 0.1709], ["N", 0.5, 0.5, 0.1709], ["N", 0.6667, 0.8333, 0.1709], ["N", 0.5, 0.0, 0.1709], ["N", 0.6667, 0.3333, 0.1709], ["N", 0.8333, 0.6667, 0.1709], ["N", 0.8333, 0.1667, 0.1709], ["Ga", 0.0, 0.5, 0.2105], ["Ga", 0.1667, 0.8333, 0.2105], ["Ga", 0.0, 0.0, 0.2105], ["Ga", 0.1667, 0.3333, 0.2105], ["Ga", 0.3333, 0.6667, 0.2105], ["Ga", 0.3333, 0.1667, 0.2105], ["Ga", 0.5, 0.5, 0.2105], ["Ga", 0.6667, 0.8333, 0.2105], ["Ga", 0.5, 0.0, 0.2105], ["Ga", 0.6667, 0.3333, 0.2105], ["Ga", 0.8333, 0.6667, 0.2105], ["Ga", 0.8333, 0.1667, 0.2105], ["N", 0.1667, 0.6667, 0.2235], ["N", 0.3333, 1.0, 0.2235], ["N", 0.1667, 0.1667, 0.2235], ["N", 0.3333, 0.5, 0.2235], ["N", 0.5, 0.8333, 0.2235], ["N", 0.5, 0.3333, 0.2235], ["N", 0.6667, 0.6667, 0.2235], ["N", 0.8333, 1.0, 0.2235], ["N", 0.6667, 0.1667, 0.2235], ["N", 0.8333, 0.5, 0.2235], ["N", 0.0, 0.8333, 0.2235], ["N", 1.0, 0.3333, 0.2235], ["H", 0.3333, 1.0, 0.2442], ["H", 0.1667, 0.1667, 0.2442], ["H", 0.3333, 0.5, 0.2442], ["H", 0.5, 0.8333, 0.2442], ["H", 0.6667, 0.6667, 0.2442], ["H", 0.6667, 0.1667, 0.2442], ["H", 0.8333, 0.5, 0.2442], ["H", 0.0, 0.8333, 0.2442], ["H", 1.0, 0.3333, 0.2442], ["Ba", 0.3914, 0.8257, 0.7015], ["Ti", 0.9918, 0.6554, 0.6856], ["O", 0.3391, 0.4918, 0.9139], ["Ti", 0.8248, 0.4478, 0.8288], ["O", 0.4577, 0.7069, 0.7403], ["Ba", 0.7612, 0.368, 0.6278], ["O", 0.558, 0.037, 0.9647], ["O", 0.1254, 0.8457, 0.9621], ["O", 0.827, 0.6588, 0.9641], ["Ba", 0.9559, 0.1116, 0.6389], ["O", 0.5766, 0.6015, 0.8487], ["O", 0.9702, 0.5084, 0.9625], ["Ti", 0.392, 0.831, 0.8643], ["O", 0.6555, 0.4643, 0.9234], ["O", 0.3666, 0.4722, 0.6556], ["O", 0.6587, 0.8431, 0.6069], ["O", 0.788, 0.2823, 0.8077], ["O", 0.7841, 0.8312, 0.7415], ["O", 0.5959, 0.5333, 0.7387], ["O", 0.3218, 0.9723, 0.7778], ["O", 0.8605, 0.8665, 0.9202], ["Ti", 0.3698, 0.33, 0.6256], ["O", 0.9916, 0.5007, 0.6064], ["O", 0.8293, 0.3414, 0.921], ["Ba", 0.3184, 0.4012, 0.7632], ["O", 0.8417, 0.1504, 0.9643], ["Ti", 0.854, 0.8552, 0.694], ["O", 0.6734, 0.353, 0.8485], ["O", 0.3402, 0.6555, 0.9617], ["O", 0.6097, 0.7029, 0.7993], ["Ba", 0.5573, 0.3376, 0.7001], ["Ti", 0.8362, 0.4954, 0.9387], ["Ba", 0.5067, 0.1381, 0.8156], ["O", 0.8382, 0.6604, 0.6076], ["Ba", 0.3471, 0.9232, 0.9338], ["O", 0.1738, 0.3494, 0.9623], ["Ti", 0.1432, 0.5366, 0.8296], ["O", 0.0843, 0.338, 0.672], ["O", 0.2679, 0.7278, 0.836], ["Ba", 0.868, 0.652, 0.7595], ["O", 0.2983, 0.316, 0.7109], ["Ba", 0.3375, 0.0245, 0.6445], ["O", 0.9618, 0.7772, 0.7083], ["Ba", 0.6089, 0.6585, 0.902], ["O", 0.9525, 0.6645, 0.9198], ["O", 0.5924, 0.932, 0.8149], ["Ba", 0.0004, 0.8113, 0.8419], ["O", 0.9684, 0.9732, 0.964], ["Ba", 0.6258, 0.6488, 0.6427], ["O", 0.0768, 0.7535, 0.6548], ["Ba", 0.951, 0.3352, 0.7123], ["O", 0.682, 0.3324, 0.9648], ["Ti", 0.9577, 0.7995, 0.9441], ["O", 0.4051, 0.0628, 0.6976], ["O", 0.9355, 0.0354, 0.6971], ["O", 0.1176, 0.6244, 0.7018], ["O", 0.8162, 0.183, 0.608], ["Ba", 0.7013, 0.1663, 0.8763], ["Ti", 0.5325, 0.3055, 0.9424], ["Ti", 0.612, 0.698, 0.7306], ["Ti", 0.912, 0.3659, 0.779], ["O", 0.0145, 0.8634, 0.7912], ["O", 0.36, 0.6941, 0.6033], ["Ba", 0.1039, 0.5094, 0.9032], ["Ti", 0.7068, 0.1655, 0.943], ["O", 0.446, 0.0116, 0.8633], ["Ti", 0.2431, 0.3309, 0.6766], ["O", 0.1975, 0.3302, 0.6085], ["O", 0.2536, 0.5022, 0.8077], ["O", 0.4631, 0.8366, 0.6521], ["Ti", 0.5037, 0.8542, 0.6172], ["O", 0.2265, 0.0748, 0.8246], ["O", 0.8421, 0.4815, 0.6793], ["O", 0.5569, 0.8246, 0.8669], ["O", 0.7256, 0.0448, 0.9201], ["O", 0.223, 0.1867, 0.656], ["O", 0.6545, 0.7431, 0.6937], ["O", 0.4717, 0.3889, 0.805], ["Ti", 0.8176, 0.9714, 0.9444], ["O", 0.1712, 0.1316, 0.7671], ["Ti", 0.9894, 0.8044, 0.6242], ["O", 0.3478, 0.1813, 0.6048], ["Ba", 0.381, 0.7676, 0.7855], ["O", 0.9947, 0.9562, 0.6064], ["O", 0.5122, 0.3331, 0.6477], ["Ti", 0.6398, 0.8187, 0.8329], ["O", 0.6758, 0.8402, 0.9624], ["O", 0.1273, 0.4179, 0.8562], ["O", 0.5501, 0.1786, 0.9216], ["O", 0.886, 0.8336, 0.6573], ["Ba", 0.1871, 0.0475, 0.7185], ["Ba", 0.1799, 0.5588, 0.6392], ["O", 0.4944, 0.004, 0.6046], ["Ti", 0.1905, 0.0132, 0.7897], ["O", 0.0217, 0.5278, 0.7984], ["Ba", 0.8797, 0.0076, 0.782], ["O", 0.8348, 0.4041, 0.7511], ["O", 0.9729, 0.543, 0.8507], ["O", 0.8232, 0.9064, 0.8353], ["O", 0.7918, 0.5818, 0.8123], ["O", 0.4836, 0.473, 0.9626], ["O", 0.1473, 0.832, 0.606], ["Ba", 0.2946, 0.3339, 0.8446], ["O", 0.2957, 0.7597, 0.8944], ["Ti", 0.61, 0.5556, 0.8159], ["Ti", 0.3347, 0.4927, 0.9497], ["O", 0.4978, 0.478, 0.6042], ["O", 0.3707, 0.1812, 0.9611], ["O", 0.9902, 0.2751, 0.7637]]}, "definitions": "The barrier for holes is the channel's valence edge less the insulator's, and that for electrons is the insulator's conduction edge less the channel's. By our own rule, the glass's valence edge passes over one filled level for every 20 anions, which in oxides usually puts it 0.2 to 0.7 eV under the highest, and with nitrogen can put it further. Its conduction edge passes over up to as many empty levels that are spread over fewer than ten atoms.", "run_times": ["r²SCAN and HSE06 on the channel's crystal (4 atoms): 11 s on 16 vCPUs (Intel Xeon).", "melt, quench and vibrations of the glass with PET-MAD, 6 runs (100 atoms): 1,839 to 3,179 s each on 4 vCPUs (AMD EPYC).", "r²SCAN relaxation of the glass in the DFT code, 6 runs (100 atoms): 161 to 1,033 s each on 16 vCPUs (AMD EPYC, Intel Xeon).", "levels of the glass in the DFT code, once with HSE06 and twice with dielectric-dependent PBE0, 6 runs (100 atoms): 462 to 707 s each on 16 vCPUs (AMD EPYC, Intel Xeon).", "melt and quench of the insulator on the channel with PET-MAD, 10 runs (277 atoms): 1,230 to 12,108 s each on 16 vCPUs (AMD EPYC, Intel Xeon).", "r²SCAN relaxation of the stack in the DFT code, 10 runs (367 atoms): 346 to 1,459 s each on 16 vCPUs (AMD EPYC, Intel Xeon)."]}